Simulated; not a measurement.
{"formula": "V2PdN", "space_group": "Pmmn", "property": "electric field gradients and quadrupole couplings", "method": {"name": "r²SCAN", "program": "dft", "known_error": "In our tests on 74 crystals, none a known magnet or with a U, 83 quadrupole couplings lay typically 10% from the measured ones, but small ones can be far off, and in four salts with nearly degenerate d orbitals Fe's Mössbauer splittings were mostly 1.6 to 3 times too large."}, "notes": ["The gradients are for atoms at rest. Vzz is the tensor's principal value of largest size. A coupling is the size of eQVzz/h, for the isotope's tabulated quadrupole moment Q (Stone, IAEA, INDC(NDS)-0833, 2021). A site's number counts its element's sites in the structure's order.", "The gradients are those of the magnetic state, whose order, uneven filling of the orbitals or slight distortion can give a site a gradient or an asymmetry that the structure's symmetry forbids. Where it makes a site's atoms differ, the largest is given. An NQR line leaves out the hyperfine field of that order, which would split it.", "The remaining notes are on the crystal's structure and ground state.", "r²SCAN can give a metal moments that are too large, or that the real one lacks, and can choose the wrong order."], "caution": "Some of these results are doubtful; see the notes after them.", "values": {"sites": {"V1": {"Vzz_1e21_V_per_m2": -2.5, "asymmetry": 0.01, "Vzz_axis": "along b (towards a neighbouring N)", "isotope": "51V", "quadrupole_coupling_size_MHz": 3.15, "highest_NQR_line_MHz": 0.674}, "V2": {"Vzz_1e21_V_per_m2": -1.29, "asymmetry": 0.88, "Vzz_axis": "along c", "isotope": "51V", "quadrupole_coupling_size_MHz": 1.63, "highest_NQR_line_MHz": 0.319}, "Pd": {"Vzz_1e21_V_per_m2": null}, "N": {"Vzz_1e21_V_per_m2": -0.41, "asymmetry": 0.46, "isotope": "14N", "quadrupole_coupling_size_MHz": 0.203, "highest_NQR_line_MHz": 0.176}}}, "structure": {"origin_choice": 2, "cell": {"a": 2.829, "b": 3.966, "c": 8.24}, "sites": [["V", "2a", 0.25, 0.25, 0.0739], ["V", "2a", 0.25, 0.25, 0.7355], ["Pd", "2a", 0.25, 0.25, 0.4125], ["N", "2b", 0.25, 0.75, 0.0986]], "relaxed_in": "r²SCAN", "starting_structure": "a calculated one from the Alexandria database"}, "ground_state": {"method": "r²SCAN", "program": "dft", "energy_above_hull_meV_per_atom": 48, "magnetic_order": "antiferromagnetic"}, "notes_on_the_results": {"notes": ["In 10²¹ V/m², Vzz comes out as −3.84 (asymmetry 0.11) at Pd. That isn't given as a value, since it's what is left of large parts that cancel, on which our codes have disagreed.", "By Löwdin's projections, V1's d orbitals hold 3.88 electrons, and dxy + dx²−y² − (dxz + dyz)/2 − dz² is +0.09, with z along the axis of Vzz; V2's d orbitals hold 3.82 electrons, and dxy + dx²−y² − (dxz + dyz)/2 − dz² is +0.08, with z along the axis of Vzz. These counts move charge from anions to cations, so they compare only between sites with like neighbours, and to about 0.03 electron. A positive imbalance makes Vzz more positive, but uneven p orbitals, which aren't counted, often outweigh it.", "At N, a coarser mesh of k-points may change the gradient by up to a quarter, or by 0.04 × 10²¹ V/m² where it is small.", "Where the asymmetry is near 1, Vzz's sign and axis say little."]}, "run_times": {"this_property": ["r²SCAN single point with electric field gradients, 2 runs (16 atoms, spin-polarised): 72 s (468 k-points) and 2.0 min (1,020 k-points) on 16 vCPUs (AMD EPYC).", "r²SCAN single point (16 atoms, 468 k-points, spin-polarised): 82 s on 16 vCPUs (AMD EPYC).", "Together these used 73 vCPU-minutes."]}}